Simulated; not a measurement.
{"formula": "CrRhIr", "space_group": "I4mm", "property": "plasma frequency and Fermi velocity", "method": {"name": "r²SCAN", "program": "The DFT code and BoltzTraP2 26.3.1", "known_error": "In our tests on 28 metals, its plasma frequencies missed the measured ones by 13% in the median and were mostly too high, most of all in the magnets Fe and FeSn, at 1.7 and 2.6 times the measured."}, "notes": ["BoltzTraP2 interpolated the bands from 2621 irreducible k-points. The sums over the Fermi surface are at 300 K, without spin–orbit coupling, averaged over magnetic domains. The plasma frequency is Drude's, unscreened. All electrons are taken to have one mean free path λ, which isn't calculated. Correlations that make electrons heavier are left out.", "These are the figures of the magnetic order that is given, and can change much with that order.", "The remaining notes are on the crystal's structure and ground state.", "r²SCAN puts the magnetic metals Cr, Fe and Co too low in energy beside many of their compounds, so one that has been made can seem unstable, most of all where that element is among its competing phases.", "r²SCAN can give a metal moments that are too large, or that the real one lacks, and can choose the wrong order.", "r²SCAN's large moments on Cr made several metals' volumes over 5% too large in our tests."], "structure": {"cell": {"a": 2.684, "c": 11.367}, "sites": [["Cr", "2a", 0, 0, 0], ["Rh", "2a", 0, 0, 0.3353], ["Ir", "2a", 0, 0, 0.6632]], "relaxed_in": "r²SCAN", "starting_structure": "a calculated one from the Alexandria database"}, "values": {"plasma_frequency_eV": 5.05, "rms_fermi_velocity_1e5_m_per_s": 4.04, "resistivity_times_mean_free_path_1e-16_ohm_m2": 8.65, "lowest_plasma_frequency_eV": 3.35, "highest_plasma_frequency_eV": 5.72, "resistivity_times_mean_free_path_along_best_axis_1e-16_ohm_m2": 7.01, "resistivity_times_mean_free_path_along_worst_axis_1e-16_ohm_m2": 16.3}, "ground_state": {"method": "r²SCAN", "program": "dft", "energy_above_hull_meV_per_atom": 57, "magnetic_order": "antiferromagnetic"}, "notes_on_the_results": {"notes": ["The plasma frequency is 5.72 eV in the ab plane and 3.35 along c, with a root mean square of 5.05. On their own k-mesh, these sums have 0.82 states per eV and atom at the Fermi level.", "The resistivity times λ is 7.01 × 10⁻¹⁶ Ω m² in the ab plane and 16.3 along c, with a harmonic mean of 8.65."]}, "run_times": {"this_property": ["r²SCAN single point with band energies, 11 runs (6 atoms, 972 k-points, spin-polarised): from 16 s (bands at 156 k-points) to 60 s (bands at 320 k-points) on 16 vCPUs (AMD EPYC), summing to 4.8 min.", "BoltzTraP2, band interpolation and Boltzmann transport, 4 runs (6 atoms, 18 bands): from 10 s (156 irreducible k-points) to 54 s (2,621 irreducible k-points) on 4 vCPUs (AMD EPYC), summing to 88 s.", "Together these used 82 vCPU-minutes."]}}